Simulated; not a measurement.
{"fragment": "CH3", "formula": "CH3", "covered_by": "N(CH3)2*, 6 in the cell, or 4.4 a nm²", "face": "γ-TiAl(110)", "about": "Part of a network of reactions for the thermal atomic layer deposition of TiAl on itself. The slab was cut from the crystal at rev-vdW-DF2's lattice (a = 2.808, c = 4.064 Å), and is 8.4 Å thick, with its lowest 57% of atoms held and Al outermost. Its indices are those of the usual four-atom cell, whose a is √2 times that one. In rev-vdW-DF2 it had the lowest surface energy, by only 1 to 3%, of 8 endings of 5 low-index faces that aren't polar, each in its smallest cell, at chemical potentials midway between those of the film's equilibria with its two neighbouring solids. In rev-vdW-DF2's tests of this slab with Cl, CO and an adatom, a finer k-mesh than the energies' moved an energy of adsorption by up to 0.02 eV (1.3%), a wider cell (where the site was the same) by 0.02 eV (1.4%), and more held layers by 0.09 eV (6.0%), where the percentages are of those energies' mean size. The film is taken to be this form of the crystal, though it may grow in another, or be amorphous. The clean slab has no moment in rev-vdW-DF2, but r²SCAN+rVV10 has a magnetic state that is 5 meV an atom lower, which isn't used.", "method": "Plane-wave PAW DFT in our DFT code. rev-vdW-DF2 made the structures and vibrations, from starts that learned potentials proposed, and r²SCAN+rVV10, optB88-vdW and RPBE are single points on those structures. optB88-vdW is close kin to rev-vdW-DF2, so their agreement shows little. RPBE has no dispersion, so it binds large fragments too weakly, to the slab and to each other. A star marks what is adsorbed. Energies are electronic, with no zero-point energy unless they say so. PET-MAD ran with D3 dispersion. The slab is Al48Ti36, with its lowest 48 atoms held, in a cell of 1.37 nm² by 25 Å, with a dipole correction. Its k-mesh is 2×2 shifted for structures and 3×3 for energies, which are extrapolated from a Gaussian smearing of 0.2 eV. Each energy had a search for lower electronic states. rev-vdW-DF2's also tested for a magnet, and the other methods have spin only where it found one. In a bond or a structure the slab's atoms are marked (s) and the layer's (l), and z is from the slab's highest atom under the layer alone. Atoms count as bonded within 1.22 times the sum of their covalent radii plus 0.1 Å, and hollows of different stacking aren't told apart. Wavenumbers are with the slab held still, so by the reduced mass the stretch of a bond to one of its atoms is too low, by up to about half where that atom is much the lighter. The layer is held still too, so the stretch of a heavy atom's bond to one of its light atoms can be several times too low. The layer's copies are spectators, and whatever the equation names is added to them. Every structure has that same count, which stay whole on the slab but are arranged anew, and its energy is taken against the layer alone, as its own search arranged it, which needn't be the lowest way. What is added can squeeze the spectators into the rest of a small cell, which can cost more than on a wide face at this coverage. Only a metal atom that is added, bare or in a complex, may bond to spectators, and not if one of its ligands is their like. Any other bond to one counts as another species, and so as another step. Whether such a layer would form, or last at a process's temperature, isn't tested here.", "the_layer_alone_in_rev-vdW-DF2": {"copies_by_their_bonds": {"N to 2 Al": 4, "N to 1 Al": 2}}, "known_errors": ["Against 9 binding energies of H, O and small molecules on Ru, Rh and Ir, derived from measurements, the mean absolute error was 0.33 eV (29% of the mean size) in rev-vdW-DF2, 0.49 (43%) in r²SCAN+rVV10, 0.33 (29%) in optB88-vdW and 0.29 (25%) in RPBE. In rev-vdW-DF2, all of them were too strong. RPBE's error is mostly that of NH₃ and two alkanes, which it binds too weakly or not at all. In rev-vdW-DF2, 7 differences between them of over 0.2 eV (0.61 on average) were 25% off, and 100% had the right sign. So rev-vdW-DF2 missed our pass mark (0.2 eV and 25%, with differences under 50% off and 85% right in sign). Trends between faces are barely tested. No measured case had a halogen, a precursor or a large ligand, or was on Mo or a compound.", "That check is of clean faces. Among spectators only two values were checked, water's binding among O on Ru and CO's barrier to burning among O on Rh (with 0.44 of a layer, against the measured 0.5), and the mean absolute error was 0.18 eV (20% of the mean size) in rev-vdW-DF2, 0.33 (37%) in r²SCAN+rVV10, 0.18 (21%) in optB88-vdW and 0.27 (30%) in RPBE. These are too few for a pass.", "A lower arrangement may exist. A fragment that is no step's reactant has seldom had such a start.", "Of 161 random states and tops on covered faces, a search twice as long from another seed found one lower by over 0.1 eV for 29 (18%), by 1.12 eV at most, and only a higher one for 25. It found one for 1 of the 2 that had none.", "In 14 random cases with no spin in the narrower cells, VASP's r²SCAN+rVV10 gave the saddles' heights over their two ends within 0.008 eV of this program's on average (1.0% of their mean size), and 0.04 eV at worst."], "search": "The learned potential PET-MAD relaxed 68 starts, and then 32 changes to the lowest. Some were set aside, as a spectator broke up (16 starts); one of the slab's atoms left its site (3 starts); it bonded to a spectator (1 start). Another learned potential relaxed the lowest again. DFT relaxed 5 of the proposed structures.", "reaction": "CH3(g) → CH3*", "its_energy_eV": {"covered": {"rev-vdW-DF2": -1.71, "r²SCAN+rVV10": -1.58, "optB88-vdW": -1.77, "RPBE": -0.98, "range": "0.79 eV, 52% of their mean size (0.19 eV without RPBE)", "signs": "agree"}, "clean": {"rev-vdW-DF2": -1.87, "r²SCAN+rVV10": -1.69, "optB88-vdW": -1.89, "RPBE": -1.57}}, "rise_from_the_clean_face_eV": {"rev-vdW-DF2": 0.16, "r²SCAN+rVV10": 0.1, "optB88-vdW": 0.12, "RPBE": 0.59, "range": "0.49 eV, 202% of their mean size (0.06 eV without RPBE)", "signs": "agree"}, "in_rev-vdW-DF2": {"bonded": "C to 1 Al", "bonded_on_the_clean_face": "C to 1 Al", "bonds_to_the_slab_Å": {"C1–Al(s)": [2.03]}, "own_bonds_Å": {"C1–H2": 1.09, "C1–H3": 1.1, "C1–H4": 1.1}, "bader_charge_e": -0.74, "bader_charges_e": {"C1": -0.66, "H2": -0.02, "H3": -0.03, "H4": -0.04}, "work_function_eV": {"the_layer_alone": 3.45, "with_it": 3.6}, "to_the_nearest_spectators_Å": ["H2–H(l) 2.04", "H4–H(l) 2.06", "H2–H(l) 2.17"], "structure_Å": "C1 0.00 0.00 2.04; H2 1.00 -0.13 2.46; H3 -0.65 -0.79 2.47; H4 -0.36 0.97 2.42; Al(s) 0.02 -0.07 0.01; H(l) 2.68 -1.22 2.89; H(l) -2.08 1.40 1.38; H(l) 2.88 0.83 1.99"}, "run_times": ["a search for a fragment's layers with the learned potential PET-MAD (192 atoms): 5,707 s on 16 vCPUs (AMD EPYC).", "anneals by molecular dynamics, and relaxations with a learned potential, and not DFT (138 atoms): 104 s on one shared H100.", "relaxations with a learned potential, and not DFT, 2 runs (138 to 142 atoms): 1 to 2 s each on one shared H100.", "rev-vdW-DF2 relaxation of a slab in our DFT code, 10 runs (138 to 142 atoms): 62 to 232 s each on 16 vCPUs (AMD EPYC).", "rev-vdW-DF2 single point on a slab in our DFT code, with a search for lower electronic states, 4 runs (138 to 142 atoms): 29 to 531 s each on 16 vCPUs (AMD EPYC).", "a search for a fragment's poses with the learned potential PET-MAD (88 atoms): 101 s on 16 vCPUs (AMD EPYC).", "a search for a fragment's poses among spectators with the learned potential PET-MAD (142 atoms): 650 s on 16 vCPUs (Intel Xeon).", "r²SCAN+rVV10 single point on a slab in our DFT code, with a search for lower electronic states, 2 runs (138 to 142 atoms): 155 to 457 s each on 16 vCPUs (AMD EPYC, Intel Xeon).", "optB88-vdW single point on a slab in our DFT code, with a search for lower electronic states, 2 runs (138 to 142 atoms): 53 to 239 s each on 16 vCPUs (AMD EPYC, Intel Xeon).", "RPBE single point on a slab in our DFT code, with a search for lower electronic states, 2 runs (138 to 142 atoms): 50 to 144 s each on 16 vCPUs (AMD EPYC, Intel Xeon).", "rev-vdW-DF2 force constants of an adsorbate by finite differences in our DFT code (142 atoms): 713 s on 16 vCPUs (Intel Xeon)."]}